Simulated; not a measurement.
{"formula": "HfS3", "space_group": "P2_1/m", "property": "Seebeck coefficient against doping and temperature", "of": {"carriers": "electrons"}, "method": {"name": "Boltzmann equation at a constant relaxation time, on r²SCAN's bands with spin–orbit coupling and without rVV10", "program": "The DFT code and BoltzTraP2 26.3.1", "known_error": "In our only tests with gaps over 1 eV in r²SCAN, on three oxides and TiCoSb, whose gaps reach 2.2 eV, it fell short of all 14 measured coefficients, typically by a third. Our checks add no k-points between the lines that a note describes, so a value can occasionally be off by several times what they show, above all where many bands cross near an edge, as in a supercell."}, "notes": ["Each mass is that of one parabolic band with as many electrons and the same conductivity or Seebeck coefficient.", "While one sign of carrier conducts, the coefficient depends on how the relaxation time changes with energy, and not on its length. The second set of values has scattering in proportion to the density of states, which in doped crystals missed measurements by more, nearly always falling short, and sometimes had the wrong sign.", "Doping only moves the Fermi level in the static crystal's bands, which is crude at 10²¹ per cm³. Phonon drag and polarons are left out, and whether the crystal can be so doped or so heated isn't calculated.", "The remaining notes are on the crystal's structure and ground state.", "The gap in r²SCAN+rVV10 is typically 20 to 30% too narrow, by our tests."], "caution": "Some of these results are doubtful; see the notes after them.", "structure": {"cell": {"a": 5.104, "b": 3.596, "c": 8.987, "beta": 97.43}, "sites": [["Hf", "2e", 0.2149, 0.25, 0.3453], ["S", "2e", 0.0302, 0.25, 0.8277], ["S", "2e", 0.6233, 0.25, 0.8301], ["S", "2e", 0.7377, 0.25, 0.4466]], "relaxed_in": "r²SCAN+rVV10", "starting_structure": "a calculated one from the Materials Project"}, "values": {"net_doping_per_cm3": [1e+18, 1e+19, 1e+20, 1e+21], "seebeck_coefficient_microvolt_per_K": {"300 K": [-524, -327, -138, -50], "600 K": [-606, -408, -216, -89], "900 K": [-666, -470, -277, -125]}, "seebeck_coefficient_with_scattering_by_density_of_states_microvolt_per_K": {"300 K": [-497, -302, -125, -23], "600 K": [-570, -372, -177, -35], "900 K": [-610, -412, -215, -58]}, "seebeck_coefficient_by_axis_microvolt_per_K": {"best conducting": {"300 K": [-526, -328, -139, -29], "600 K": [-596, -398, -203, -59], "900 K": [-641, -444, -248, -88]}, "second": {"300 K": [-524, -327, -141, -79], "600 K": [-642, -445, -261, -127], "900 K": [-732, -535, -343, -167]}, "third": {"300 K": [-466, -267, -73, -16], "600 K": [-538, -340, -152, -51], "900 K": [-588, -402, -213, -92]}}, "conductivity_over_relaxation_time_1e18_per_ohm_m_s": {"300 K": [0.042, 0.42, 4.1, 40], "600 K": [0.041, 0.41, 4.0, 39], "900 K": [0.04, 0.4, 4.0, 38]}, "conductivity_over_relaxation_time_by_axis_1e18_per_ohm_m_s": {"best conducting": {"300 K": [0.099, 0.98, 9.8, 68], "600 K": [0.094, 0.94, 9.2, 65], "900 K": [0.085, 0.84, 8.2, 60]}, "second": {"300 K": [0.025, 0.25, 2.5, 51], "600 K": [0.027, 0.27, 2.8, 52], "900 K": [0.034, 0.34, 3.6, 53]}, "third": {"300 K": [0.0019, 0.019, 0.12, 0.49], "600 K": [0.0011, 0.011, 0.088, 0.43], "900 K": [0.0008, 0.0079, 0.07, 0.41]}}, "undoped_seebeck_coefficient_microvolt_per_K": {"900 K": -320}, "undoped_seebeck_coefficient_with_scattering_by_density_of_states_microvolt_per_K": {"900 K": -693}, "undoped_seebeck_coefficient_by_axis_microvolt_per_K": {"best conducting": {"900 K": -266}, "second": {"900 K": -604}, "third": {"900 K": 758}}, "undoped_conductivity_over_relaxation_time_1e18_per_ohm_m_s": {"900 K": 0.0019}, "undoped_conductivity_over_relaxation_time_by_axis_1e18_per_ohm_m_s": {"best conducting": {"900 K": 0.0042}, "second": {"900 K": 0.0014}, "third": {"900 K": 0.00017}}, "undoped_carriers_of_each_sign_per_cm3": {"900 K": 3.3e+16}, "fermi_level_above_the_conduction_band_bottom_eV": {"300 K": [-0.1, -0.03, 0.05, 0.28], "600 K": [-0.24, -0.12, 0.02, 0.27], "900 K": [-0.41, -0.23, -0.04, 0.25]}, "conductivity_mass_in_electron_masses": {"300 K": [0.67, 0.67, 0.68, 0.71], "600 K": [0.69, 0.69, 0.7, 0.72], "900 K": [0.71, 0.71, 0.71, 0.74]}, "seebeck_mass_in_electron_masses": {"300 K": [1.3, 1.3, 1.2, 1.7], "600 K": [1.2, 1.2, 1.2, 1.6], "900 K": [1.3, 1.3, 1.3, 1.6]}, "highest_power_factor_over_relaxation_time_1e10_W_per_m_K2_s": {"300 K": 10, "600 K": 31, "900 K": 60}, "doping_at_that_power_factor_per_cm3": {"300 K": 9e+20, "600 K": 1e+21, "900 K": 1e+21}, "seebeck_coefficient_at_that_power_factor_microvolt_per_K": {"300 K": -52, "600 K": -89, "900 K": -125}, "with_a_coefficient_of_at_least_100_microvolt_per_K": {"highest_power_factor_over_relaxation_time_1e10_W_per_m_K2_s": {"300 K": 8.0, "600 K": 29}, "doping_at_that_power_factor_per_cm3": {"300 K": 8e+19, "600 K": 7e+20}, "seebeck_coefficient_at_that_power_factor_microvolt_per_K": {"300 K": -159, "600 K": -101}}, "gap_of_these_bands_eV": 1.44}, "ground_state": {"method": "r²SCAN+rVV10", "program": "dft", "energy_above_hull_meV_per_atom": 0, "magnetic_order": "none"}, "notes_on_the_results": {"notes": ["The bands have a gap of 1.44 eV, against a gap of 1.44 eV without spin–orbit coupling.", "Within 0.3 eV of their bottom, the conduction bands have minima at the zone-boundary point k = (0, 0, 0.5) (one valley) and at the zone-boundary point k = (0.5, 0, 0) (one valley, 0.19 eV higher). Here k is in the reciprocal axes of the conventional cell. Valleys with a barrier of under 15 meV between them count as one. Where two bands cross, the interpolation can make the crossing look like a valley.", "The sums count the calculated bands' states within 1.2 eV of the band edges, with BoltzTraP2's limit on the Fermi function's argument (fd._FD_XMAX) set to 60. For the second set, our script finds the mean squared velocity at each energy in bins of 0.005 meV, on up to eight randomly shifted k-meshes.", "BoltzTraP2 interpolated the bands from 1,062 k-points that symmetry leaves distinct, and misses further points near the edges by about 1 meV. The crystal's lattice planes lie up to 8.9 Å apart, so each k-point near a band edge was put on a line of 12 across the zone, at right angles to those planes. As a check, the sums were repeated with lines of half as many, and with a Fourier series that is smoother from one line to the next, each time with other random shifts. That changes the given tables of Seebeck coefficients and conductivities by 5% or less, with a coefficient's size taken as at least 86 μV/K and at most 500.", "The undoped values hang on the gap, and the coefficient above all on the assumption that electrons and holes have the same relaxation time. At 900 K they hold only for a perfect crystal, since a real one's defects can outnumber so few carriers. At 300 and 600 K so few carriers cross the gap that they aren't given.", "The values without an axis are for grains of all orientations side by side. In so low a symmetry the axes are the conductivity's principal ones, which are found anew at each doping and temperature. It can conduct under 5% as well along the third as it does at best, so the coefficient there is of little use, and a few carriers of the other sign can set it.", "The highest power factor is sought among the dopings of 10¹⁷ to 10²¹ per cm³ that give the coefficient the carriers' own sign, and leave the Fermi level within 0.5 eV of the gap. At 600 and 900 K it is still rising at one of those limits. At 300 and 600 K its coefficient is under 100 μV/K in size, so the carriers' own conduction of heat would leave a poor thermoelectric."]}, "run_times": {"this_property": ["r²SCAN single point, 2 runs (8 atoms): 3 s (60 k-points) and 7 s (252 k-points) on 4 vCPUs (AMD EPYC).", "r²SCAN single point with band energies, 3 runs (8 atoms, 60 k-points): from 4 s (bands at 11 k-points) to 8 s (bands at 126 k-points) on 4 vCPUs (AMD EPYC), summing to 17 s.", "r²SCAN+SOC single point with band energies, 3 runs (8 atoms, 60 k-points): from 22 s (bands at 76 k-points) to 2.5 min (bands at 257 k-points) on 16 vCPUs (AMD EPYC), summing to 4.6 min.", "r²SCAN+SOC single point with band energies, 3 runs (8 atoms, 60 k-points, bands at 170 k-points): 3.7 to 7.3 min each on 4 vCPUs (Intel Xeon), summing to 15 min.", "BoltzTraP2, band interpolation and Boltzmann transport, 3 runs (8 atoms, 11 bands): from 20 s (735 irreducible k-points) to 25 s (1,062 irreducible k-points) on 4 vCPUs (AMD EPYC), summing to 66 s.", "BoltzTraP2, band interpolation and search for valleys (8 atoms, 11 bands, 558 irreducible k-points): 5 s on 4 vCPUs (Intel Xeon).", "Together these used 2.4 vCPU-hours."]}}